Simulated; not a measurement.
{"formula": "Cu2FeGa", "space_group": "P4/mmm", "property": "magnetocrystalline anisotropy and orbital moments", "method": {"name": "r²SCAN with spin–orbit coupling, in the projected form, by second variation, summed by tetrahedra", "program": "dft", "known_error": "On 20 ferromagnetic metals in our tests, given their measured structures and orders, it had the measured easy direction for 16 and the anisotropy constant within a factor of two for 10, but another order can reverse its sign. r²SCAN has no unique form for spins that can tilt. On 60 random magnets with small cells, in the DFT code but with smearing, older PAW data and coarser k-meshes, the spin–orbit part in its multicollinear form, which we trust less, differed from the projected form's by a median of 21%, and had the other sign for 6. In the projected form, second variation came within 10% of self-consistent runs for 56 of the 58 of those that had both."}, "notes": ["The anisotropy is for 0 K, and includes the dipolar energy. We haven't tested the orbital moments against measurements.", "The remaining notes are on the crystal's structure and ground state.", "r²SCAN puts the magnetic metals Cr, Fe and Co too low in energy beside many of their compounds, so one that has been made can seem unstable, most of all where that element is among its competing phases.", "r²SCAN can give a metal moments that are too large, or that the real one lacks, and can choose the wrong order."], "structure": {"cell": {"a": 3.63, "c": 3.699}, "sites": [["Cu", "2e", 0, 0.5, 0.5], ["Fe", "1a", 0, 0, 0], ["Ga", "1c", 0.5, 0.5, 0]], "relaxed_in": "r²SCAN", "starting_structure": "a calculated one from the Alexandria database"}, "values": {"anisotropy_constant_MJ_per_m3": 0.38, "anisotropy_energy_meV_per_magnetic_atom": 0.12, "easy_axis": "c", "direction_is_clear_of_the_k_point_error": true, "orbital_moments_μB": {"spins along c": {"Fe": 0.049, "Ga": -0.005}, "spins along a": {"Fe": 0.046, "Ga": -0.001}}}, "ground_state": {"method": "r²SCAN", "program": "dft", "energy_above_hull_meV_per_atom": 89, "magnetic_order": "antiferromagnetic"}, "notes_on_the_results": {"notes": ["In the calculated order, spins are parallel out to 3.63 Å, and opposed in all of the Fe–Fe pairs at 3.70 Å and in none at 5.13 Å. The real crystal's pattern can be another.", "Spin–orbit coupling is added to the collinear state by second variation. In r²SCAN the spin moments within atomic spheres are Fe ±2.56, Ga ±0.07 μB.", "The easy axis is c. Spins at right angles to it, along a, cost 0.116 meV per magnetic atom more, so K = 0.382 MJ/m³, to within about 0.016 from the k-points and how they are summed.", "In meV per magnetic atom, the energy along a less that along c is made of +0.167 from spin–orbit coupling in second variation with smearing, −0.010 from removing the smearing and −0.042 from the dipolar fields between the atoms (without a sample's shape). Half the change in each element's spin–orbit energy is Cu +0.032, Fe +0.122, Ga +0.012. That splits what two elements cause together equally between them, and would add up to the first part if second order were exact.", "Orbital moments are means over a site's atoms, projected on orthogonalised (Löwdin) atomic orbitals, in second variation, and positive where parallel to the atom's spin.", "The dipolar part is summed over the spin density of the run without spin–orbit coupling. It leaves out each atom's field on itself, taking an atom to be all the points that lie nearest to it. With touching spheres as the atoms, it would be −0.040 meV per magnetic atom, in place of −0.042.", "In its projected form, r²SCAN sees the spin density only along the direction that is being tested, so a tilt of the spins away from that direction has no exchange field.", "The finest k-mesh has 3,456 points. The directions' energies are summed on it by tetrahedra, which have no smearing but converge more slowly with the k-mesh. The density, the spin and orbital moments and the elements' shares have a Gaussian smearing of 0.1 eV. The PAW data and the cutoff, of 561 eV, are the defaults of the DFT code."]}, "run_times": {"this_property": ["r²SCAN single point (8 atoms, 432 k-points, spin-polarised): 39 s on 4 vCPUs (Intel Xeon).", "NumPy and SciPy, dipolar sum over the spin density: 7 s on 4 vCPUs (Intel Xeon).", "r²SCAN single point with force-theorem magnetic anisotropy, continued from the converged state (8 atoms, 432 k-points, 3,456-point k-mesh for the non-self-consistent bands, spin-polarised): 5.5 min on 4 vCPUs (Intel Xeon).", "Together these used 25 vCPU-minutes."]}}